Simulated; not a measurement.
{"material": "β-In₀.₂₅Ga₁.₇₅O₃/β-Al₁.₅In₀.₅O₃ on β-Al₁.₅In₀.₅O₃(−201)", "family": "junctions of β-Ga₂O₃'s alloys", "design": {"substrate": "beta-Al1.5In0.5O3", "face": "-201", "first": "beta-In0.25Ga1.75O3", "second": "beta-Al1.5In0.5O3"}, "junction": "β-In₀.₂₅Ga₁.₇₅O₃/β-Al₁.₅In₀.₅O₃ on β-Al₁.₅In₀.₅O₃(−201)", "structure": "β-gallia", "substrate": "β-Al₁.₅In₀.₅O₃", "face": "(−201)", "method": {"program": "dft", "version": "0.2.0 for most permittivities and relaxations of superlattices", "settings": "PAW at 520 eV. Each layer is relaxed in r²SCAN as a strained bulk crystal. Its band edges are those of a dielectric-dependent hybrid, which is PBE0 with its share of exact exchange set once to the inverse of the layer's electronic permittivity in r²SCAN. r²SCAN adds the shifts from a finer k-mesh and from spin–orbit coupling. The potentials at the atoms of an r²SCAN superlattice line up the two layers, whose middles are held while the interfaces relax, and the barriers are the mean of its two interfaces'."}, "check_against_measurements": {"summary": "The barrier for electrons was compared with 10 measured junctions of β-(Al,Ga)₂O₃ on β-Ga₂O₃ (Bhuiyan et al., 2020, 2021 and 2023; Wakabayashi et al., 2018), each a valence offset from photoemission plus measured gaps, with up to 52% Al, which was rounded to eighths. Its mean error was 0.07 eV in a value and 0.12 eV in a change between two junctions, but nine of the ten come from one laboratory and are uncertain by 0.15 to 0.2 eV, and four are on (100), which isn't offered here since its calculated value depends by up to 0.2 eV on where the alloy's cell is cut. The barrier for holes, on which the type of alignment rests, failed its check, and the face's effect, alloys with In or more Al, other substrates and the gaps are unchecked.", "properties": {"barrier for electrons": {"bar": "met", "least_change_taken_as_resolved": "0.2 eV"}}, "failed": {"barrier for holes": "an error in a change of 0.133 eV, against a bar of 0.06 and 0.125 for predicting no change"}}, "warnings": "An alloy is one small ordered cell, the interfaces are undoped, and the atoms don't vibrate. Whether a layer could be grown, or would relax its strain, separate or take another structure, is untested.", "definitions": "The barrier for electrons is the second layer's conduction edge less the first's, and that for holes is the first's valence edge less the second's. Of the four methods, the last is the result, and the only one that the check against measurements speaks of. The substrate only sets the lattice in the plane. Strain is positive under tension, against a lattice that in an alloy is interpolated linearly between calculated ones.", "barriers_from_the_first_layer_into_the_second_eV": {"r²SCAN": {"electrons": 0.981, "holes": -0.15}, "HSE06": {"electrons": 0.868, "holes": -0.121}, "dielectric-dependent hybrid": {"electrons": 1.038, "holes": 0.208}, "that hybrid with spin–orbit coupling": {"electrons": 1.038, "holes": 0.209}}, "calculated_alignment": "straddling (type I)", "layers": [{"material": "β-In₀.₂₅Ga₁.₇₅O₃", "is_an_ordered_model_of_an_alloy": true, "strains_along_the_cell_vectors_in_the_plane_percent": [-1.03, -1.65], "principal_strains_in_the_plane_percent": [-1.65, -1.03], "strain_along_the_growth_percent": 1.18, "mean_bonds_A": {"In–O": 2.132, "Ga–O": 1.999, "Ga–O in tetrahedra": 1.842}, "electronic_permittivity_r2scan": 3.8, "share_of_exact_exchange": 0.263, "orbitals_of_the_edges_r2scan": {"valence": {"O 2p": 0.982, "Ga 4p": 0.005, "Ga 3d": 0.007}, "conduction": {"O 2s": 0.311, "O 2p": 0.015, "In 5s": 0.106, "Ga 4s": 0.551, "Ga 4p": 0.015}}, "gap_eV": {"r²SCAN": 2.86, "HSE06": 4.004, "dielectric-dependent hybrid": 4.863, "that hybrid with spin–orbit coupling": 4.863}, "structure_before_relaxing_A": {"symbols": ["O", "O", "O", "O", "O", "O", "O", "O", "O", "O", "O", "O", "In", "Ga", "Ga", "Ga", "Ga", "Ga", "Ga", "Ga"], "cell": [[14.841328, 0.0, 0.0], [0.0, 3.035, 0.0], [3.48951, 0.0, 4.768213]], "positions": [[3.324773, 0.0, 1.034702], [10.745437, 1.5175, 1.034702], [13.160201, 0.0, 1.049007], [5.739537, 1.5175, 1.049007], [8.286019, 0.0, 1.263576], [15.706683, 1.5175, 1.263576], [10.044819, 0.0, 3.504636], [2.624155, 1.5175, 3.504636], [5.170637, 0.0, 3.719206], [12.591301, 1.5175, 3.719206], [15.006065, 0.0, 3.733511], [7.585401, 1.5175, 3.733511], [5.066989, 0.0, 0.028609], [12.487653, 1.5175, 0.028609], [13.26385, 0.0, 4.739603], [5.843186, 1.5175, 4.739603], [14.84907, 0.0, 1.835762], [7.428406, 1.5175, 1.835762], [3.481768, 0.0, 2.932451], [10.902432, 1.5175, 2.932451]]}, "structure_after_relaxing_A": {"symbols": ["O", "O", "O", "O", "O", "O", "O", "O", "O", "O", "O", "O", "In", "Ga", "Ga", "Ga", "Ga", "Ga", "Ga", "Ga"], "cell": [[14.841328, 0.0, 0.0], [0.0, 3.035, 0.0], [3.442936, 0.0, 4.785351]], "positions": [[3.178733, -0.0, 1.072782], [10.774066, 1.5175, 0.995468], [13.126833, -0.0, 1.055759], [5.793859, 1.5175, 1.227591], [8.343314, 0.0, 1.256397], [15.61721, 1.5175, 1.287066], [10.173375, 0.0, 3.426215], [2.554158, 1.5175, 3.527511], [5.018521, -0.0, 3.791192], [12.625837, 1.5175, 3.727492], [14.981926, 0.0, 3.741228], [7.441227, 1.5175, 3.704062], [5.096887, 0.0, -0.002843], [12.502475, 1.5175, -0.009274], [13.25695, 0.0, 4.763136], [5.671323, 1.5175, 4.789886], [14.777435, -0.0, 1.877503], [7.489538, 1.5175, 1.851099], [3.394504, -0.0, 2.92967], [11.024473, 1.5175, 2.84157]]}}, {"material": "β-Al₁.₅In₀.₅O₃", "is_an_ordered_model_of_an_alloy": true, "strains_along_the_cell_vectors_in_the_plane_percent": [0.0, 0.0], "principal_strains_in_the_plane_percent": [0.0, 0.0], "strain_along_the_growth_percent": 0.34, "mean_bonds_A": {"In–O": 2.137, "Al–O": 1.968, "Al–O in tetrahedra": 1.774}, "electronic_permittivity_r2scan": 3.22, "share_of_exact_exchange": 0.311, "orbitals_of_the_edges_r2scan": {"valence": {"O 2p": 0.969, "Al 3p": 0.02}, "conduction": {"O 2s": 0.283, "O 2p": 0.093, "In 5s": 0.32, "In 5p": 0.021, "Al 3s": 0.275, "Al 3p": 0.008}}, "gap_eV": {"r²SCAN": 3.692, "HSE06": 4.751, "dielectric-dependent hybrid": 6.109, "that hybrid with spin–orbit coupling": 6.111}, "structure_before_relaxing_A": {"symbols": ["O", "O", "O", "O", "O", "O", "O", "O", "O", "O", "O", "O", "In", "Al", "In", "Al", "Al", "Al", "Al", "Al"], "cell": [[14.841328, 0.0, 0.0], [0.0, 3.035, 0.0], [3.413725, 0.0, 4.654295]], "positions": [[3.308328, 0.0, 1.009982], [10.728992, 1.5175, 1.009982], [13.143528, 0.0, 1.023945], [5.722864, 1.5175, 1.023945], [8.265936, 0.0, 1.233388], [15.6866, 1.5175, 1.233388], [9.989117, 0.0, 3.420907], [2.568453, 1.5175, 3.420907], [5.111525, 0.0, 3.63035], [12.532189, 1.5175, 3.63035], [14.946725, 0.0, 3.644313], [7.526061, 1.5175, 3.644313], [5.066534, 0.0, 0.027926], [12.487198, 1.5175, 0.027926], [13.188519, 0.0, 4.626369], [5.767855, 1.5175, 4.626369], [14.819893, 0.0, 1.791904], [7.399229, 1.5175, 1.791904], [3.435161, 0.0, 2.862392], [10.855825, 1.5175, 2.862392]]}, "structure_after_relaxing_A": {"symbols": ["O", "O", "O", "O", "O", "O", "O", "O", "O", "O", "O", "O", "In", "Al", "In", "Al", "Al", "Al", "Al", "Al"], "cell": [[14.841328, 0.0, 0.0], [0.0, 3.035, 0.0], [3.441089, 0.0, 4.67021]], "positions": [[3.128133, -0.0, 1.096273], [11.003571, 1.5175, 1.046685], [13.329655, 0.0, 0.91455], [5.770814, 1.5175, 1.138775], [8.13535, -0.0, 1.386156], [15.643293, 1.5175, 1.258629], [10.147067, 0.0, 3.284053], [2.639124, 1.5175, 3.411581], [4.952761, -0.0, 3.75566], [12.511603, 1.5175, 3.531435], [15.154283, 0.0, 3.573937], [7.278845, 1.5175, 3.623524], [5.000464, -0.0, -0.029887], [12.659729, 1.5175, -0.028938], [13.281952, 0.0, 4.700096], [5.622688, 1.5175, 4.699148], [14.89309, 0.0, 1.77429], [7.336293, 1.5175, 1.852327], [3.389327, -0.0, 2.895919], [10.946124, 1.5175, 2.817883]]}}], "superlattice": {"thicknesses_A": {"β-Al₁.₅In₀.₅O₃": 14.0, "β-In₀.₂₅Ga₁.₇₅O₃": 14.4}, "atoms_held": [1, 4, 7, 10, 13, 16, 19, 22, 25, 28, 31, 34, 37, 40, 43, 46, 49, 52, 55, 58, 61, 64, 67, 70, 73, 76, 79, 82, 85, 88, 91, 94, 97, 100, 103, 106, 109, 112, 115, 118], "structure_before_relaxing_A": {"symbols": ["O", "O", "O", "O", "O", "O", "O", "O", "O", "O", "O", "O", "O", "O", "O", "O", "O", "O", "O", "O", "O", "O", "O", "O", "O", "O", "O", "O", "O", "O", "O", "O", "O", "O", "O", "O", "In", "In", "In", "Al", "Al", "Al", "In", "In", "In", "Al", "Al", "Al", "Al", "Al", "Al", "Al", "Al", "Al", "Al", "Al", "Al", "Al", "Al", "Al", "O", "O", "O", "O", "O", "O", "O", "O", "O", "O", "O", "O", "O", "O", "O", "O", "O", "O", "O", "O", "O", "O", "O", "O", "O", "O", "O", "O", "O", "O", "O", "O", "O", "O", "O", "O", "In", "In", "In", "Ga", "Ga", "Ga", "Ga", "Ga", "Ga", "Ga", "Ga", "Ga", "Ga", "Ga", "Ga", "Ga", "Ga", "Ga", "Ga", "Ga", "Ga", "Ga", "Ga", "Ga"], "cell": [[14.841328, 0.0, 0.0], [0.0, 3.035, 0.0], [5.810747, 0.0, 28.366683]], "positions": [[3.128133, 0.0, 1.096273], [6.569222, 0.0, 5.766483], [10.010311, 0.0, 10.436693], [11.003571, 1.5175, 1.046685], [14.44466, 1.5175, 5.716895], [3.044421, 1.5175, 10.387105], [13.329655, 0.0, 0.91455], [1.929416, 0.0, 5.58476], [5.370505, 0.0, 10.25497], [5.770814, 1.5175, 1.138775], [9.211903, 1.5175, 5.808985], [12.652992, 1.5175, 10.479195], [8.13535, 0.0, 1.386156], [11.576439, 0.0, 6.056366], [15.017528, 0.0, 10.726576], [0.801965, 1.5175, 1.258629], [4.243054, 1.5175, 5.928839], [7.684143, 1.5175, 10.599049], [10.147067, 0.0, 3.284053], [13.588156, 0.0, 7.954263], [17.029245, 0.0, 12.624473], [2.639124, 1.5175, 3.411581], [6.080213, 1.5175, 8.081791], [9.521302, 1.5175, 12.752001], [4.952761, 0.0, 3.75566], [8.39385, 0.0, 8.42587], [11.834939, 0.0, 13.09608], [12.511603, 1.5175, 3.531435], [15.952692, 1.5175, 8.201645], [4.552453, 1.5175, 12.871855], [15.154283, 0.0, 3.573937], [3.754044, 0.0, 8.244147], [7.195133, 0.0, 12.914357], [7.278845, 1.5175, 3.623524], [10.719934, 1.5175, 8.293734], [14.161023, 1.5175, 12.963944], [10.811211, 0.0, 28.336796], [8.441553, 0.0, 4.640323], [11.882642, 0.0, 9.310533], [18.470476, 1.5175, 28.337745], [1.25949, 1.5175, 4.641272], [4.700579, 1.5175, 9.311482], [13.281952, 0.0, 4.700096], [16.723041, 0.0, 9.370306], [5.322802, 0.0, 14.040516], [5.622688, 1.5175, 4.699148], [9.063777, 1.5175, 9.369358], [12.504866, 1.5175, 14.039568], [14.89309, 0.0, 1.77429], [3.492851, 0.0, 6.4445], [6.93394, 0.0, 11.11471], [7.336293, 1.5175, 1.852327], [10.777382, 1.5175, 6.522537], [14.218471, 1.5175, 11.192747], [3.389327, 0.0, 2.895919], [6.830416, 0.0, 7.566129], [10.271505, 0.0, 12.236339], [10.946124, 1.5175, 2.817883], [14.387213, 1.5175, 7.488093], [2.986974, 1.5175, 12.158303], [13.502, 0.0, 15.083412], [16.944936, 0.0, 19.868763], [5.546544, 0.0, 24.654114], [6.256005, 1.5175, 15.006098], [9.698941, 1.5175, 19.791449], [13.141877, 1.5175, 24.5768], [8.608772, 0.0, 15.066389], [12.051708, 0.0, 19.85174], [15.494644, 0.0, 24.637091], [16.117126, 1.5175, 15.238221], [4.718734, 1.5175, 20.023572], [8.16167, 1.5175, 24.808923], [3.825253, 0.0, 15.267027], [7.268189, 0.0, 20.052378], [10.711125, 0.0, 24.837729], [11.099149, 1.5175, 15.297696], [14.542085, 1.5175, 20.083047], [17.985021, 1.5175, 24.868398], [5.655314, 0.0, 17.436845], [9.09825, 0.0, 22.222196], [12.541186, 0.0, 27.007547], [12.877425, 1.5175, 17.538141], [16.320361, 1.5175, 22.323492], [19.763297, 1.5175, 27.108843], [15.341788, 0.0, 17.801822], [18.784724, 0.0, 22.587173], [7.386332, 0.0, 27.372524], [8.107776, 1.5175, 17.738122], [11.550712, 1.5175, 22.523473], [14.993648, 1.5175, 27.308824], [10.463865, 0.0, 17.751858], [13.906801, 0.0, 22.537209], [17.349737, 0.0, 27.32256], [17.764494, 1.5175, 17.714692], [6.366102, 1.5175, 22.500043], [9.809038, 1.5175, 27.285394], [15.420154, 0.0, 14.007787], [4.021762, 0.0, 18.793138], [7.464698, 0.0, 23.578489], [7.984414, 1.5175, 14.001356], [11.42735, 1.5175, 18.786707], [14.870286, 1.5175, 23.572058], [8.738889, 0.0, 18.773766], [12.181825, 0.0, 23.559117], [15.624761, 0.0, 28.344468], [15.99459, 1.5175, 18.800516], [19.437526, 1.5175, 23.585867], [2.228387, 1.5175, 0.004535], [10.259374, 0.0, 15.888133], [13.70231, 0.0, 20.673484], [17.145246, 0.0, 25.458835], [17.812805, 1.5175, 15.861729], [6.414413, 1.5175, 20.64708], [9.857349, 1.5175, 25.432431], [13.717771, 0.0, 16.9403], [17.160707, 0.0, 21.725651], [5.762315, 0.0, 26.511002], [6.506412, 1.5175, 16.8522], [9.949348, 1.5175, 21.637551], [13.392284, 1.5175, 26.422902]]}, "structure_after_relaxing_A": {"symbols": ["O", "O", "O", "O", "O", "O", "O", "O", "O", "O", "O", "O", "O", "O", "O", "O", "O", "O", "O", "O", "O", "O", "O", "O", "O", "O", "O", "O", "O", "O", "O", "O", "O", "O", "O", "O", "In", "In", "In", "Al", "Al", "Al", "In", "In", "In", "Al", "Al", "Al", "Al", "Al", "Al", "Al", "Al", "Al", "Al", "Al", "Al", "Al", "Al", "Al", "O", "O", "O", "O", "O", "O", "O", "O", "O", "O", "O", "O", "O", "O", "O", "O", "O", "O", "O", "O", "O", "O", "O", "O", "O", "O", "O", "O", "O", "O", "O", "O", "O", "O", "O", "O", "In", "In", "In", "Ga", "Ga", "Ga", "Ga", "Ga", "Ga", "Ga", "Ga", "Ga", "Ga", "Ga", "Ga", "Ga", "Ga", "Ga", "Ga", "Ga", "Ga", "Ga", "Ga", "Ga"], "cell": [[14.841328, 0.0, 0.0], [0.0, 3.035, 0.0], [5.810747, 0.0, 28.366683]], "positions": [[3.19903, 0.0, 1.111994], [6.569222, 0.0, 5.766483], [10.012304, 0.0, 10.422898], [10.845497, 1.5175, 1.005832], [14.44466, 1.5175, 5.716895], [3.036572, 1.5175, 10.385431], [13.232738, -0.0, 0.956375], [1.929416, 0.0, 5.58476], [5.359281, 0.0, 10.234924], [5.884168, 1.5175, 1.149647], [9.211903, 1.5175, 5.808985], [12.645218, 1.5175, 10.481025], [8.300645, 0.0, 1.291923], [11.576439, 0.0, 6.056366], [15.016147, 0.0, 10.722112], [0.730089, 1.5175, 1.262234], [4.243054, 1.5175, 5.928839], [7.683761, 1.5175, 10.591106], [10.152961, -0.0, 3.309879], [13.588156, 0.0, 7.954263], [17.030818, -0.0, 12.635856], [2.636966, 1.5175, 3.407883], [6.080213, 1.5175, 8.081791], [9.573749, 1.5175, 12.731486], [4.959774, -0.0, 3.764954], [8.39385, 0.0, 8.42587], [11.855283, 0.0, 13.077755], [12.494796, 1.5175, 3.501142], [15.952692, 1.5175, 8.201645], [4.562473, 1.5175, 12.831683], [15.144241, -0.0, 3.576353], [3.754044, 0.0, 8.244147], [7.155379, 0.0, 12.870641], [7.324151, 1.5175, 3.572823], [10.719934, 1.5175, 8.293734], [14.174322, 1.5175, 12.955348], [10.902116, 0.0, 28.357636], [8.441553, 0.0, 4.640323], [11.887023, 0.0, 9.295754], [18.348228, 1.5175, 28.38668], [1.25949, 1.5175, 4.641272], [4.690653, 1.5175, 9.296281], [13.264964, 0.0, 4.683076], [16.723041, 0.0, 9.370306], [5.299407, 0.0, 14.025265], [5.632645, 1.5175, 4.685903], [9.063777, 1.5175, 9.369358], [12.510603, 1.5175, 14.022854], [14.823586, -0.0, 1.782923], [3.492851, 0.0, 6.4445], [6.918705, 0.0, 11.077419], [7.485039, 1.5175, 1.784778], [10.777382, 1.5175, 6.522537], [14.216502, 1.5175, 11.18499], [3.399022, -0.0, 2.912804], [6.830416, 0.0, 7.566129], [10.308662, 0.0, 12.205885], [10.911753, 1.5175, 2.788241], [14.387213, 1.5175, 7.488093], [2.98687, 1.5175, 12.154411], [13.429269, -0.0, 15.061414], [16.944936, 0.0, 19.868763], [5.543749, -0.0, 24.666738], [6.415667, 1.5175, 15.063543], [9.698941, 1.5175, 19.791449], [13.149811, 1.5175, 24.577472], [8.714657, 0.0, 15.007837], [12.051708, 0.0, 19.85174], [15.505655, -0.0, 24.659028], [15.992097, 1.5175, 15.21892], [4.718734, 1.5175, 20.023572], [8.169804, 1.5175, 24.804885], [3.653993, -0.0, 15.36662], [7.268189, 0.0, 20.052378], [10.713338, 0.0, 24.838534], [11.168335, 1.5175, 15.290515], [14.542085, 1.5175, 20.083047], [17.97925, 1.5175, 24.872755], [5.646241, 0.0, 17.425731], [9.09825, 0.0, 22.222196], [12.545987, 0.0, 26.994562], [12.885234, 1.5175, 17.542438], [16.320361, 1.5175, 22.323492], [19.705565, 1.5175, 27.118367], [15.342236, 0.0, 17.784046], [18.784724, 0.0, 22.587173], [7.36372, -0.0, 27.390355], [8.130674, 1.5175, 17.760477], [11.550712, 1.5175, 22.523473], [14.993896, 1.5175, 27.349429], [10.474795, 0.0, 17.747328], [13.906801, 0.0, 22.537209], [17.38965, -0.0, 27.370431], [17.727292, 1.5175, 17.764733], [6.366102, 1.5175, 22.500043], [9.796465, 1.5175, 27.288105], [15.329042, -0.0, 13.977642], [4.021762, 0.0, 18.793138], [7.459615, -0.0, 23.590597], [8.104354, 1.5175, 13.950482], [11.42735, 1.5175, 18.786707], [14.881444, 1.5175, 23.588327], [8.757446, -0.0, 18.791301], [12.181825, 0.0, 23.559117], [15.649921, -0.0, 28.364154], [15.982267, 1.5175, 18.816333], [19.437526, 1.5175, 23.585867], [2.223328, 1.5175, 0.022852], [10.329579, 0.0, 15.878697], [13.70231, 0.0, 20.673484], [17.161543, -0.0, 25.500146], [17.64542, 1.5175, 15.93528], [6.414413, 1.5175, 20.64708], [9.860833, 1.5175, 25.435846], [13.71207, 0.0, 16.915376], [17.160707, 0.0, 21.725651], [5.723601, -0.0, 26.540757], [6.535855, 1.5175, 16.904488], [9.949348, 1.5175, 21.637551], [13.402073, 1.5175, 26.427098]]}}, "run_times": ["r²SCAN relaxation of a strained layer in the DFT code, 2 runs (20 atoms): 36 to 84 s each on 16 vCPUs (Intel Xeon).", "r²SCAN bands and permittivity of a strained layer in the DFT code, 2 runs (20 atoms): 52 to 61 s each on 16 vCPUs (AMD EPYC, Intel Xeon).", "r²SCAN, HSE06, dielectric-dependent hybrid and spin–orbit levels of a strained layer in the DFT code, 2 runs (20 atoms): 53 to 102 s each on 16 vCPUs (AMD EPYC).", "r²SCAN relaxation of the superlattice (120 atoms): 52 s on 16 vCPUs (AMD EPYC)."]}